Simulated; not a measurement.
{"formula": "Sc3Ir2", "space_group": "P-3m1", "property": "electric field gradients and quadrupole couplings", "method": {"name": "r²SCAN", "program": "dft", "known_error": "These runs use's own PAW data, which differ from the ground state's."}, "notes": ["The gradients are for atoms at rest. Vzz is the tensor's principal value of largest size. A coupling is the size of eQVzz/h, for the isotope's tabulated quadrupole moment Q (Stone, IAEA, INDC(NDS)-0833, 2021). A site's number counts its element's sites in the structure's order.", "Spin–orbit coupling is left out, which can move the gradients at and beside Ir. In our tests it moved some heavy elements' by next to nothing, and Bi's in Bi₂Se₃ by over half."], "caution": "Some of these results are doubtful; see the notes after them.", "structure": {"cell": {"a": 4.481, "c": 5.605}, "sites": [["Sc", "1a", 0, 0, 0], ["Sc", "2d", "1/3", "2/3", 0.3404], ["Ir", "2d", "1/3", "2/3", 0.8346]], "relaxed_in": "r²SCAN", "starting_structure": "a calculated one from the Alexandria database"}, "values": {"sites": {"Sc1": {"Vzz_1e21_V_per_m2": 3.74, "asymmetry": 0.0, "isotope": "45Sc", "quadrupole_coupling_size_MHz": 19.9, "highest_NQR_line_MHz": 4.26}, "Sc2": {"Vzz_1e21_V_per_m2": -2.38, "asymmetry": 0.0, "isotope": "45Sc", "quadrupole_coupling_size_MHz": 12.6, "highest_NQR_line_MHz": 2.71}, "Ir": {"Vzz_1e21_V_per_m2": -9.58, "asymmetry": 0.0, "Vzz_axis": "along c (towards a neighbouring Sc)", "isotope": "191Ir", "quadrupole_coupling_size_MHz": 189, "highest_NQR_line_MHz": 94.5}}}, "ground_state": {"method": "r²SCAN", "program": "dft", "energy_above_hull_meV_per_atom": 31, "magnetic_order": "none"}, "notes_on_the_results": {"notes": ["By Löwdin's projections in the DFT code, Ir's d orbitals hold 8.23 electrons, and dxy + dx²−y² − (dxz + dyz)/2 − dz² is 0.00, with z along the axis of Vzz. These counts move charge from anions to cations, so they compare only between sites with like neighbours, and to about 0.03 electron. A positive imbalance makes Vzz more positive, but uneven p orbitals, which aren't counted, often outweigh it.", "The gradient at Ir is less sure than the known error says.", "At Sc1 and Sc2, a coarser mesh of k-points may change the gradient by up to a quarter, or by 0.04 × 10²¹ V/m² where it is small."]}, "run_times": {"this_property": ["r²SCAN single point with electric field gradients (5 atoms, 3,888 k-points): 78 s on 4 vCPUs (Intel Xeon).", "r²SCAN single point with electric field gradients on a coarser k-mesh as a check (5 atoms, 2,304 k-points): 52 s on 4 vCPUs (Intel Xeon).", "r²SCAN single point (5 atoms, 972 k-points): 13 s on 4 vCPUs (AMD EPYC).", "Together these used 9.5 vCPU-minutes."]}}